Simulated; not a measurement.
{"formula": "Rb2LiGaCl6", "space_group": "P-3m1", "property": "spin–orbit splittings at the band edges", "method": {"name": "r²SCAN with spin–orbit coupling", "program": "dft", "known_error": "In our tests on 11 semiconductors with no atom heavier than tellurium, r²SCAN's split-off energies were typically 5% under the measured ones (in Carrier and Wei, arXiv:cond-mat/0403409), while its gaps are usually too narrow, and its spin splittings have had only one test against measurement (Sakano et al., arXiv:1205.3005)."}, "notes": ["The bands, and so the gap, were made self-consistent with spin–orbit coupling, with no atom moved.", "The crystal has an inversion, which with time reversal keeps every level twofold, so no band's spins are split.", "The remaining notes are on the crystal's structure and ground state.", "The gap of a halide in r²SCAN+rVV10 is typically 25 to 35% too narrow, by our tests."], "values": {"r²SCAN_gap_without_the_coupling_eV": 3.86, "r²SCAN_gap_with_the_coupling_eV": 3.86, "valence_top_at": "Γ", "conduction_bottom_at": "Γ", "valence_spin_splitting_meV": 0, "valence_spin_splitting_coefficient_α_eV_Å": 0, "conduction_spin_splitting_meV": 0, "conduction_spin_splitting_coefficient_α_eV_Å": 0}, "structure": {"cell": {"a": 6.919, "c": 5.946}, "sites": [["Rb", "2d", "1/3", "2/3", 0.2561], ["Li", "1a", 0, 0, 0], ["Ga", "1b", 0, 0, 0.5], ["Cl", "6i", 0.1605, 0.8395, 0.7333]], "relaxed_in": "r²SCAN+rVV10", "starting_structure": "a calculated one from the Alexandria database"}, "ground_state": {"method": "r²SCAN+rVV10", "program": "dft", "energy_above_hull_meV_per_atom": 7, "magnetic_order": "none"}, "notes_on_the_results": {"notes": ["Without the coupling, neither edge is a threefold level that lies clear of the other bands, so no split-off energy is given."]}, "run_times": {"this_property": ["r²SCAN single point, 2 runs (10 atoms): 6 s (48 k-points) and 9 s (180 k-points) on 4 vCPUs (Intel Xeon).", "r²SCAN single point with band energies, 2 runs (10 atoms, 48 k-points): 7 s (bands at 13 k-points) and 22 s (bands at 54 k-points) on 4 vCPUs (Intel Xeon).", "r²SCAN+SOC single point with band energies (10 atoms, 48 k-points, with a search for the band edges over many further k-points): 8 s on 16 vCPUs (Intel Xeon).", "Together these used 5.1 vCPU-minutes."]}}